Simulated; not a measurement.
{"kind": "a ferroelectric domain wall's energy and its barrier to moving", "material": "HfO₂", "phase": "the polar orthorhombic phase (Pca2₁), with its long axis a, its polar and spacer layers of oxygen stacked along b, and its polar axis c. Its non-polar parent is taken as the cubic fluorite", "condition": "a bulk crystal strained across its polar axis, by −3% along a and 0% along b, with c relaxed, as in a film", "wall": "180° wall on (100), with the tetragonal pattern kept and the polar layers shifted by half a cell", "domains": "B is A under the operation (a,−b,−c) about a cation's site of the cubic fluorite. The tetragonal pattern is the oxygen columns' alternating shift along a.", "route": "As the wall moves, each oxygen stays within its own tetrahedron of cations.", "method": "Plane-wave PAW DFT at 0 K, with no applied field and no zero-point energy, in our DFT code, whose builds are named with the runs below. The main method is r²SCAN+rVV10, on whose forces the structures were relaxed. The periodic cell has 120 sites and two walls, and is 51 Å long. Its first two vectors are the single domain's, and its third was free, under that domain's own stress, so that the energies are enthalpies. The two domains were joined at a plane and relaxed, from 1 start. The learned potential PET-MAD then relaxed 15 shaken or shifted copies of one wall, and DFT tried 1 of the other forms that it found. The step is a climbing elastic band of 7 images, on which one wall moves by 2.54 Å to its next like place, everywhere at once. PET-MAD relaxed 4 starting paths, and DFT 2 of them, with steps that the potential proposed. For those starts and steps, a rough term for long-range electric fields was added to the potential. All that was done again in r²SCAN and PBEsol, each from its own relaxed crystal. The values in LDA and HSE06 are single points on the main method's structures, stretched to each one's own lattice, which tend to agree better than separate relaxations would. Our DFT code's energies are on a 4×4×1 k-mesh through Γ, where the relaxations had it shifted, at a cutoff of 540 eV (510 in HSE06). Its search for lower electronic states was on for each of those points, which were closed shells, without spin. A real wall moves far more easily, by small nuclei and with the help of heat.", "numerical_checks": "In a few early wurtzites and PbTiO₃, VASP's wall energies and barriers on the same structures lay within 3% of these. In 19 walls a search three times as wide changed no energy by over 0.1%, and lowered no barrier by over 3.4 mJ/m² (7%). In short cells of 17 wurtzites and PbTiO₃ the RPA's wall energies lay 3 to 14% over r²SCAN's, and its barriers within 9%. In AgI, CuI and CuBr its energies were 25 to 290% higher, and its barriers up to 41%. In nine fluorites its energies lay within 3%, but for the Pbca wall's, which were about 10 mJ/m² (35 to 71%) lower, and its barriers were up to 54% higher. In longer cells GaN's values moved by under 1%, and the energy and barrier of PbTiO₃'s 90° wall by 1.5 and 11%.", "series": ["The 180° wall on (100), with the tetragonal pattern kept and the polar layers shifted by half a cell, moving so that each oxygen stays within its own tetrahedron of cations, in bulk HfO₂ that is strained across its polar axis, changing the strain along a"], "lab_check": "No measured wall energy, barrier or binding energy was found for HfO₂ or ZrO₂, so these values are unchecked. Of the first twelve 180° walls calculated in Hf₀.₅Zr₀.₅O₂, the main method's lowest is the one that is locally Pbca, which is the one that has been imaged (PMC8814215). That is a weak test, since earlier calculations agree. A preprint's line scans find more La at two of HfO₂'s walls than in the domains (arXiv:2603.15041), and our mark, set beforehand, was that La paired with a vacancy binds by over 0.05 eV at more than half of the walls. It does so at four of the six that were calculated, one of them by only 0.07 eV, and the other two give no binding, since the vacancy hops. That too is weak, as it tests only a sign, and our rule for telling a hop was settled after those runs.", "doubts": ["Some of these results are doubtful; see the notes after them."], "wall_energy_mJ_per_m2": {"r²SCAN+rVV10": 541.1, "r²SCAN": 517.3, "PBEsol": 495.9, "LDA": 498.0, "HSE06": 479.3}, "energy_of_the_higher_form_that_the_plain_join_relaxed_to_mJ_per_m2": {"r²SCAN+rVV10": 551.5, "LDA": 531.8, "HSE06": 482.0}, "barrier_to_one_step_mJ_per_m2": {"r²SCAN+rVV10": 10.6, "r²SCAN": 4.2, "PBEsol": 13.4, "LDA": 31.1}, "frame": "The wall lies in the xy plane, with the domain A above it and B below, and a step moves it upwards, so that B grows. From the non-polar parent, A's cations are shifted against its anions towards +x, and B's towards −x, and at a 90° wall both towards +z as well. A row is a line of atoms along x.", "in_r²SCAN+rVV10": {"single_domain": {"lattice_Å": {"a": 5.074, "b": 5.018, "c": 5.092}, "tensile_stress_GPa": {"a": -12.3, "b": -4.1, "c": 0.0}, "change_of_polarisation_as_the_wall_passes_by_Berry_phases_µC_per_cm2": 116.4}, "expansion_across_the_wall_pm": -1, "offset_of_A's_cation_lattice_from_B's_along_x_and_y_pm": [-16, 5], "rows_across_the_wall": {"columns": "element, height above the wall (Å), shift along x (Å) from the middle of its four cations in the cubic parent", "rows": ["O -7.6 0.018", "O -7.6 0.546", "O -5.1 0.032", "O -5.1 0.500", "O -2.5 0.039", "O -2.5 0.390", "O 0.0 -0.038", "O 0.0 0.039", "O 2.5 -0.388", "O 2.5 -0.039", "O 5.1 -0.498", "O 5.1 -0.032", "O 7.6 -0.543", "O 7.6 -0.018"]}, "bonds_and_charges": {"about": "An ion's neighbours are the counter-ions within 1.27 times the mean of its three shortest bonds.", "in_a_domain": {"Hf": {"ions_by_number_of_neighbours": {"7": 4}, "shortest_mean_longest_bond_Å": [2.023, 2.129, 2.211], "least_and_most_Bader_charge": [2.73, 2.73]}, "O": {"least_and_most_Bader_charge": [-1.37, -1.36]}}, "within_2.9_Å_of_the_wall": {"O": {"least_and_most_Bader_charge": [-1.38, -1.34]}, "Hf": {"ions_by_number_of_neighbours": {"7": 2, "8": 2}, "shortest_mean_longest_bond_Å": [2.013, 2.167, 2.437], "least_and_most_Bader_charge": [2.73, 2.74]}}, "the_same_at_the_top_of_the_step": {"Hf": {"ions_by_number_of_neighbours": {"7": 6}, "shortest_mean_longest_bond_Å": [2.017, 2.137, 2.356], "least_and_most_Bader_charge": [2.73, 2.73]}, "O": {"least_and_most_Bader_charge": [-1.39, -1.34]}}}, "step": {"wall's_area_in_the_cell_Å2": 25.6, "images'_energies_meV": [0, 8, 16, 17, 16, 17, 15, 6, -2], "share_of_the_step's_dipole_by_formal_charges": [0.0, 0.11, 0.27, 0.4, 0.5, 0.6, 0.72, 0.86, 1.0], "furthest_move": "O, by 0.52 Å", "order": "The cell's 2 moving rows go one after another.", "field_that_would_tilt_every_image_below_the_start_to_first_order_MV_per_cm": 1.5}}, "in_r²SCAN": {"lattice_Å": {"a": 5.089, "b": 5.03, "c": 5.105}, "tensile_stress_GPa": {"a": -12.0, "b": -3.9, "c": 0.0}, "change_of_polarisation_as_the_wall_passes_by_Berry_phases_µC_per_cm2": 113.8}, "in_PBEsol": {"lattice_Å": {"a": 5.071, "b": 5.018, "c": 5.092}, "tensile_stress_GPa": {"a": -11.7, "b": -3.9, "c": 0.0}, "change_of_polarisation_as_the_wall_passes_by_Berry_phases_µC_per_cm2": 117.0}, "band_edges": {"about": "On the k-mesh, with the potentials lined up in the middles of the domains.", "r²SCAN+rVV10": {"gap_of_a_single_domain_eV": 4.923, "gap_of_the_cell_with_walls_eV": 4.815, "shifts_of_its_valence_and_conduction_edges_eV": [0.07, -0.03]}, "HSE06": {"gap_of_a_single_domain_eV": 6.061, "gap_of_the_cell_with_walls_eV": 5.979, "shifts_of_its_valence_and_conduction_edges_eV": [0.07, -0.01]}}, "structure_in_r²SCAN+rVV10": {"about": "The atoms within 5.5 Å of the plane where the domains were joined, in Å.", "cell": [[5.092, 0.0, 0.0], [0.0, 5.018, 0.0], [0.001, 0.104, 50.769]], "atoms": ["Hf 0.043 0.063 -4.915", "Hf 2.600 2.408 -5.219", "O 1.827 4.059 -4.344", "O 4.349 4.079 -3.264", "O 1.352 1.422 -3.681", "O 3.889 1.437 -3.899", "Hf 0.028 2.419 -2.390", "Hf 2.590 0.060 -2.653", "O 1.704 3.523 -1.691", "O 4.211 3.466 -0.842", "O 1.337 1.096 -1.070", "O 3.876 1.079 -1.405", "Hf -0.023 0.036 0.087", "Hf 2.582 2.499 -0.031", "O 1.318 3.765 1.012", "O 3.803 3.798 1.483", "O 1.180 1.272 1.538", "O 3.787 1.238 1.068", "Hf -0.085 2.536 2.581", "Hf 2.519 -0.018 2.464", "O 1.159 3.938 3.620", "O 3.713 3.956 3.957", "O 0.795 1.511 4.240", "O 3.380 1.568 3.393", "Hf -0.094 -0.042 5.202", "Hf 2.469 2.616 4.941"]}, "notes_on_the_results": {"doubts": ["In r²SCAN+rVV10: The cell's two walls aren't alike, so the energy rests on their mean, while the step is one's.", "So flat a band is near the limit of its relaxation. "]}, "run_times": ["r²SCAN+rVV10 relaxation of the unit cell in our DFT code, with starts or steps proposed by the learned potential PET-MAD, and its Berry phases, 2 runs (12 atoms): 73 to 250 s each on 8 vCPUs (AMD EPYC, Intel Xeon).", "r²SCAN+rVV10 relaxations and elastic bands of a clean wall in our DFT code, with starts or steps proposed by the learned potential PET-MAD and a rough term for long-range fields (120 atoms): 4,269 s on 16 vCPUs (AMD EPYC).", "r²SCAN+rVV10 single points in our DFT code, with a search for lower electronic states (120 atoms): 1,139 s on 16 vCPUs (AMD EPYC).", "LDA relaxation of the unit cell in our DFT code, with starts or steps proposed by the learned potential PET-MAD, and its Berry phases, 2 runs (12 atoms): 55 to 167 s each on 8 vCPUs (AMD EPYC, Intel Xeon).", "LDA single points in our DFT code, with a search for lower electronic states (120 atoms): 255 s on 16 vCPUs (AMD EPYC).", "HSE06 relaxation of the unit cell in our DFT code, with starts or steps proposed by the learned potential PET-MAD, 2 runs (12 atoms): 63 to 138 s each on 8 vCPUs (AMD EPYC, Intel Xeon).", "HSE06 single points in our DFT code, with a search for lower electronic states (120 atoms): 8,190 s on 32 vCPUs (Intel Xeon).", "r²SCAN relaxation of the unit cell in our DFT code, with starts or steps proposed by the learned potential PET-MAD, and its Berry phases, 2 runs (12 atoms): 61 to 193 s each on 8 vCPUs (AMD EPYC, Intel Xeon).", "r²SCAN relaxations and elastic bands of a clean wall in our DFT code, with starts or steps proposed by the learned potential PET-MAD and a rough term for long-range fields (120 atoms): 6,243 s on 16 vCPUs (AMD EPYC 9755).", "r²SCAN single points in our DFT code, with a search for lower electronic states (120 atoms): 751 s on 16 vCPUs (AMD EPYC).", "PBEsol relaxation of the unit cell in our DFT code, with starts or steps proposed by the learned potential PET-MAD, and its Berry phases, 2 runs (12 atoms): 63 to 223 s each on 8 vCPUs (AMD EPYC, Intel Xeon).", "PBEsol relaxations and elastic bands of a clean wall in our DFT code, with starts or steps proposed by the learned potential PET-MAD and a rough term for long-range fields (120 atoms): 5,384 s on 16 vCPUs (AMD EPYC).", "PBEsol single points in our DFT code, with a search for lower electronic states (120 atoms): 308 s on 16 vCPUs (AMD EPYC)."]}